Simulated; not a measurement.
{"formula": "Sr3Cr2O8", "space_group": "C2", "property": "an insulator's onset of absorption, refractive index and limiting solar efficiency", "method": {"name": "an absorption spectrum, starting from the crystal as relaxed in r²SCAN+U (U = 1 eV on Cr)", "program": "dft", "settings": {"gap": "own", "wavelength": 589, "thickness": 500}, "run_in": "r²SCAN+U", "by_quantity": ["optical gap: r²SCAN+U with independent particles and r²SCAN+U's gap, where absorption reaches 1 per μm; by direct transitions alone, 0.08 eV above the indirect gap", "birefringence: r²SCAN+U with independent particles and r²SCAN+U's gap, at long wavelengths; in size", "electronic permittivity: r²SCAN+U with independent particles and r²SCAN+U's gap; a mean over directions", "refractive index: r²SCAN+U with independent particles and r²SCAN+U's gap, at long wavelengths; a mean over directions"], "in_general": "Direct transitions are summed as independent particles, usually on r²SCAN's bands, and all are moved by one shift, to the chosen method's least direct gap. Excitons, local fields, phonons and spin–orbit coupling are left out. Abbe numbers are typically a quarter too high, and absorption near the edge is often only half the measured. The DFT code gives the shifted dielectric function and the gap's transitions, from few k-points, since it interpolates by k·p theory. Our own scripts work out the absorption, indices, Kane energy and a film's limiting efficiency under NREL's ASTM G173 spectrum."}, "notes": ["In a magnet one shift for all transitions is crude, and those within an ion's own shell, which colour many such crystals, are missing."], "values": {"photon_energy_at_which_absorption_reaches_1_per_μm_in_eV": "0.58 (by direct transitions alone, 0.08 eV above the indirect gap)", "height_of_the_onset_of_absorption_above_the_band_gap_in_eV": 0.08, "Kane_energy_of_the_transition_across_the_least_direct_gap_in_eV": 0.01, "spread_of_the_onset_of_absorption_between_polarisations_in_eV": 0.13, "absorption_coefficient_at_589_nm_in_per_μm": 0.3, "limiting_solar_efficiency_of_a_film_500_nm_thick_in_%": 5.9, "refractive_index_at_589_nm": 2.26, "refractive_index_at_589_nm_if_that_lies_below_the_direct_gap": null, "long-wave_refractive_index_by_independent_particles": 2.34, "electronic_permittivity_by_independent_particles": 5.47, "birefringence_at_589_nm": 0.072, "birefringence_at_589_nm_if_that_lies_below_the_direct_gap": null, "long-wave_birefringence_by_independent_particles": 0.148, "Abbe_number": null}, "structure": {"cell": {"a": 9.632, "b": 5.56, "c": 7.44, "beta": 115.4}, "sites": [["Sr", "2a", 0, 0, 0], ["Sr", "4c", 0.203, 0.9638, 0.6097], ["Cr", "4c", 0.0943, 0.4646, 0.783], ["O", "4c", 0.0129, 0.718, 0.2978], ["O", "4c", 0.0219, 0.2218, 0.3136], ["O", "4c", 0.175, 0.4201, 0.0302], ["O", "4c", 0.2312, 0.4673, 0.6955]], "relaxed_in": "r²SCAN+U (U = 1 eV on Cr)", "starting_structure": "a measured one from the Crystallography Open Database"}, "notes_on_the_results": {"notes": ["Optical spectrum by independent particles, in the DFT code with r²SCAN+U, without excitons, local fields, phonons or spin–orbit coupling. The least direct gap is the same as in r²SCAN+U, 0.56 eV. The band gap in r²SCAN+U is 0.50 eV, and without phonons nothing is absorbed between the two.", "The transition across r²SCAN+U's least direct gap, at a point near k = (0.48, 0.4, 0.31), is weak: its Kane energy 2|p|²/m is 0.01 eV, as a mean over polarisations. No transition at that point up to 3.0 eV higher has a mean Kane energy of 1 eV.", "Averaged over polarisations, absorption reaches 1 per μm (10⁴ cm⁻¹) at 0.58 eV, which is 0.08 eV above the band gap of 0.50 eV, and 10 per μm at 0.80 eV. At 589 nm (2.10 eV) it is 0.30 per μm.", "Some polarisation reaches 1 per μm at 0.57 eV, and at 0.70 eV all of them do, a spread of 0.13 eV. The first polarisation lies along a and the last nearly perpendicular to the ab plane, 85° apart.", "Up to 8 eV, the mean ε₂ has 6 peaks, of which the lowest in energy and the most prominent are 3.4 at 0.8 eV, 2.1 at 3.4 eV, 2.5 at 4.2 eV and 4.9 at 5.8 eV.", "With the ions held, the mean permittivity is 5.47 in the static limit, for a long-wave index of 2.34 and a birefringence of 0.148. At 589 nm the mean refractive index is 2.26 (2.22 along b, 2.27 at 21° from c and 2.29 at 46° from a), with a birefringence of 0.072. That photon's energy lies above the direct gap, so the index there is the real part of a complex one, and can change fast with the wavelength. The mean index rises by 0.0579 from 656 to 486 nm, for an Abbe number of 21.9, which doesn't count, since the crystal absorbs at or near those wavelengths.", "Sunlight (AM1.5G) offers 66.7 mA/cm² above the band gap of 0.50 eV, of which a film 500 nm thick on a mirror, with no reflection at its front, absorbs 29.1 by direct transitions. With only the radiative loss of a perfect absorber with that gap, the film's efficiency would be 5.9%."]}, "run_times": {"this_calculation": ["r²SCAN+U single point with independent-particle optics, 2 runs (13 atoms, 240 k-points, spin-polarised): 53 s (1 k-point for the optics, 43 empty bands) and 6.8 min (65 empty bands) on 16 vCPUs."]}}